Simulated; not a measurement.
{"formula": "InAs", "space_group": "F-43m", "property": "sound speeds, the Debye temperature, and rough estimates of the thermal conductivity", "method": {"name": "Christoffel's equation for sound, starting from the crystal as relaxed in revPBE+D3", "program": "dft", "run_in": "revPBE+D3", "by_quantity": ["Debye temperature, longitudinal speed of sound, transverse speed of sound: revPBE+D3, from the elastic constants"], "in_general": "The elastic constants, from strained cells in the ground state's own method, give the speeds and the Debye temperature. Cahill's model gives the conductivity of a glass, and Slack's formula a rough one for the crystal, with no scattering calculated and the anharmonicity guessed from Poisson's ratio. In our test on 51 measured crystals, with r²SCAN's elastic constants, Slack's was typically off by a factor of 2.6, either way. The ground state's own program gives the stresses. Our own scripts fit the elastic constants to them, and apply the published formulas."}, "structure": {"cell": {"a": 6.088}, "sites": [["In", "4a", 0, 0, 0], ["As", "4c", 0.25, 0.25, 0.25]], "relaxed_in": "revPBE+D3", "starting_structure": "a measured one from the Crystallography Open Database"}, "values": {"longitudinal_sound_speed_of_a_polycrystal_in_km/s": 3.99, "shear_sound_speed_of_a_polycrystal_in_km/s": 2.12, "Debye_mean_of_the_sound_speeds_in_km/s": 2.35, "highest_sound_speed_in_any_direction_in_km/s": 4.26, "lowest_sound_speed_in_any_direction_in_km/s": 1.68, "acoustic_impedance_of_a_polycrystal_in_MRayl": 22.3, "Debye_temperature_from_the_elastic_constants_in_K": 230, "least_lattice_thermal_conductivity_at_300_K_by_Cahill's_model_in_W/(m_K)": 0.47, "lattice_thermal_conductivity_at_300_K_by_Slack's_formula_in_W/(m_K)": null}, "notes_on_the_results": {"notes": ["Sound, from the elastic constants by the DFT code's revPBE+D3: in a polycrystal 3.99 km/s lengthwise and 2.12 in shear, from a bulk modulus of 55.2 GPa, a shear modulus of 25.2 GPa and a density of 5.59 g/cm³. Its acoustic impedance is 22.3 MRayl.", "The three waves' speeds in km/s are 3.69, 2.49 and 2.49 along a. Over all directions they range from 1.68 to 4.26.", "Debye temperature: 230 K, from a mean speed of 2.35 km/s, which is over the single crystal's directions and weights the slowest waves most.", "Cahill's model gives 0.47 W/(m K) at 300 K for the conductivity that its lattice would have as a glass, which is roughly the least that it could have.", "In revPBE+D3 it is a metal, whose electrons carry and scatter heat, so Slack's estimate is left out."]}, "run_times": {"this_calculation": ["revPBE+D3 relaxation in a fixed cell for the elastic constants, 2 runs (2 atoms, 19×19×19 k-mesh, 3 steps): 18 to 65 s each on 16 vCPUs (Intel Xeon)."]}}